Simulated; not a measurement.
{"formula": "ScGa2AlO6", "space_group": "C2/c", "property": "dielectric response", "method": {"name": "r²SCAN perturbation theory, at 0 K", "program": "dft", "known_error": "In our tests against measurements, in r²SCAN, electronic permittivities under 5, in transition metals' compounds, were typically 10% off (4 crystals), and static ones under 20 were 4% off (85, mostly measured at room temperature)."}, "notes": ["The indices and the reflectance, at normal incidence, hold well below the gap and above the vibrations, and the polarisability is by Clausius and Mossotti's relation. A single permittivity is a mean over directions, and the single index and the reflectance follow from the mean electronic permittivity. The principal indices are listed lowest first, and the birefringence is their spread.", "Tensors have x along a and y in the plane of a and b, and a Born tensor is that of the atom at its site's listed position, with a row for each direction of the field. An element's sites are numbered in the structure's order.", "The listed frequencies are harmonic, at Γ and transverse, with each degenerate set given once. Stability away from Γ wasn't calculated.", "The remaining notes are on the crystal's structure and ground state.", "The gap in r²SCAN is typically 20 to 30% too narrow, by our tests."], "values": {"static_permittivity": 11.5, "electronic_permittivity": 3.65, "ionic_permittivity": 7.9, "refractive_index": 1.91, "principal_refractive_indices": [1.876, 1.925, 1.926], "birefringence": 0.05, "reflectance_below_the_gap": 0.098, "electronic_polarisability_Å3_per_formula_unit": 12.0, "static_permittivity_tensor": [[13.1, 0, -0.1], [0, 11.3, 0], [-0.1, 0, 10.3]], "electronic_permittivity_tensor": [[3.52, 0, 0.02], [0, 3.71, 0], [0.02, 0, 3.71]], "born_charges_e": [{"site": "Sc", "mean": 3.74, "tensor": [[3.19, 0, -0.08], [0, 4.15, 0], [-0.12, 0, 3.87]]}, {"site": "Ga", "mean": 2.9, "tensor": [[3.03, 0.17, 0.18], [0.05, 2.8, 0.22], [0.14, -0.15, 2.87]]}, {"site": "Al", "mean": 3.15, "tensor": [[2.88, 0, -0.31], [0, 3.19, 0], [-0.09, 0, 3.36]]}, {"site": "O1", "mean": -2.09, "tensor": [[-1.81, -0.59, -0.08], [-0.61, -2.31, 0.02], [-0.13, 0.09, -2.17]]}, {"site": "O2", "mean": -2.27, "tensor": [[-2.47, -0.1, -0.24], [-0.05, -2.11, 0.14], [-0.17, 0.11, -2.21]]}, {"site": "O3", "mean": -1.98, "tensor": [[-1.79, -0.28, 0.33], [-0.36, -2.05, -0.2], [0.26, -0.28, -2.11]]}], "infrared_active_frequencies_cm-1": [141, 182, 193, 223, 253, 261, 284, 297, 302, 334, 370, 376, 379, 411, 434, 450, 474, 517, 556, 566, 606, 626, 656, 671, 691, 735, 747], "permittivity_that_each_adds": [1.02, 0.01, 0.02, 0.89, 0.0, 0.31, 0.23, 0.01, 0.29, 0.02, 0.82, 1.41, 0.27, 0.35, 0.14, 0.27, 0.08, 0.7, 0.26, 0.05, 0.56, 0.06, 0.0, 0.0, 0.01, 0.08, 0.03], "other_optical_frequencies_cm-1": [104, 141, 150, 179, 195, 196, 226, 231, 287, 297, 327, 332, 351, 354, 396, 411, 411, 463, 464, 500, 529, 531, 593, 629, 632, 638, 648, 671, 735, 775], "highest_polar_longitudinal_frequency_cm-1": 816}, "structure": {"cell": {"a": 9.391, "b": 8.886, "c": 5.202, "beta": 98.39}, "sites": [["Sc", "4e", 0, 0.097, 0.25], ["Ga", "8f", 0.1859, 0.4072, 0.2965], ["Al", "4e", 0, 0.7262, 0.25], ["O", "8f", 0.1057, 0.2587, 0.0819], ["O", "8f", 0.1139, 0.0988, 0.6319], ["O", "8f", 0.1305, 0.4127, 0.6276]], "relaxed_in": "r²SCAN", "starting_structure": "a calculated one from the Alexandria database"}, "ground_state": {"method": "r²SCAN", "program": "dft", "energy_above_hull_meV_per_atom": 36, "magnetic_order": "none"}, "notes_on_the_results": {"notes": ["Of the 7.90 that the ions add to the mean permittivity, 1.41 comes from the vibration at 376 cm⁻¹ (kinetic energy 51% O and 39% Al), 1.02 from that at 141 cm⁻¹ (42% Ga, 29% O and 22% Sc) and 0.89 from that at 223 cm⁻¹ (57% O and 33% Ga). The polar vibrations' mean frequency, weighted by what each adds and taken over inverse squares, is 269 cm⁻¹.", "The lowest optical vibration's kinetic energy is 49% Ga, 34% Sc and 14% O, and the highest one's 93% O.", "The structure's symmetry forbids piezoelectricity."]}, "run_times": {"this_property": ["r²SCAN DFPT Γ-point phonons, permittivity and Born charges with their ground state (20 atoms, 48 k-points, further k-points of its own for the field's response): 53 s on 16 vCPUs (AMD EPYC)."]}}